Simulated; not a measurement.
{"material": "amorphous SiO₂/largely crystalline HfO₂ with an oxide layer of 75% La and 25% Li", "family": "dipole layers between amorphous silica and largely crystalline hafnia", "design": {"dopant": "La", "codopant": "Li", "share": 25}, "added_cations_1e14_per_cm2": {"La": 5.44, "Li": 1.81}, "method": "Learned potentials made this structure. NEP89 quenched the two films, and PET-MAD relaxed them, and then, with every mass set to 25 u, melted the middle of the stack at 5000 K, held it at 3200 K for 4.5 ps, cooled it to 1400 K in 9 ps and then to 100 K, and relaxed it. r²SCAN at 500 eV (PAW, Γ point, dipole correction) then relaxed it for up to 12 steps, towards 0.12 eV/Å. Atoms tagged 0 stayed where the potentials put them, and those tagged 2 moved as one body. The undoped stacks' and crystalline oxides' values were calculated beforehand in the DFT code, with the same PAW files. A threshold shift is the vacuum step of a blank, which is the same stack with a layer of HfO₂, less this stack's.", "check_against_measurements": "This method missed its check: for six elements, differences between mean shifts were 0.32 V off, where 0.25 was allowed and predicting no change gives 0.44. That supports a large change's direction, and not its size. The other quantities are unchecked. No measured shift was compared for Li.", "limits": "There is no silicon channel, gate metal or fixed charge, and the layer was put at the interface by hand. The potentials have no explicit long-range electrostatics. PET-MAD's energies favour large dipoles more than r²SCAN's do, so it probably exaggerates differences between layers. The slab's free faces can set its gap. The melt's height is fixed by an assumed volume for each oxide, which the added thickness mostly repeats.", "note": "This is one small glass. Its step scatters from glass to glass by 0.6 to 1.2 V, depending on the layer, so only the mean of many is a prediction. A state's shares are as the DFT code divides it among the atoms, and another division would give other shares.", "zero_of_the_shifts": "The blank only adds HfO₂ to HfO₂, which should shift nothing, yet its vacuum step lies 0.26 ± 0.05 V from that of the stack with no layer, for an unknown cause. So the zero of these shifts is unsure by about that much, and those from the blank were mostly more negative than the measured ones.", "threshold_shift_of_all_cells_V": {"mean": -0.738, "standard_error": 0.068, "cells": 127, "mean_from_the_stack_with_no_layer": -0.471}, "r2SCAN": {"vacuum_step_hafnia_less_silica_eV": -1.507, "slab_gap_eV": 3.735, "highest_filled_state_shares": {"O": 0.95, "Si": 0.03, "Hf": 0.0, "La": 0.02, "Li": 0.0}, "lowest_empty_state_shares": {"O": 0.45, "Si": 0.0, "Hf": 0.53, "La": 0.02, "Li": 0.0}, "threshold_shift_V": -0.133, "largest_force_left_eV_per_angstrom": 0.058, "dopants": {"La": {"effective_coordination_number": 5.45, "oxygen_bond_angstrom": 2.447, "share_of_its_oxygens_on_Si": 0.67, "share_of_its_oxygens_on_Hf": 0.5}, "Li": {"effective_coordination_number": 2.87, "oxygen_bond_angstrom": 1.949, "share_of_its_oxygens_on_Si": 0.67, "share_of_its_oxygens_on_Hf": 0.33}}, "Si_O_Si_bridges": 38, "oxygens_on_one_Si": 20, "O_O_bonds": 0}, "HSE06_on_that_structure": {"vacuum_step_hafnia_less_silica_eV": -1.657, "slab_gap_eV": 4.802}, "structure_from_the_learned_potentials": {"cell_angstrom": [10.5, 10.5, 29.0], "elements": "O O Si O Si O Si O O O O Si O Si O O Si O O O O O O Si O O O O Si O O O Si Si Si O O Si O O Si O Si O O Si Si O O Si O Si Si O Si Si O O O O O O O O O O O Si O O Si Si O O Hf Hf O O O Hf Hf O O O O Hf Hf O Hf O Hf Hf O O O O O O O Hf Hf O O O O O O O O O Hf Hf O O O Hf Hf O O Hf O Hf O O O O Hf O Hf Hf O Hf Hf O O O O O Hf O Hf O O O La O O La O O O O La Li O La La La O O O Li", "tags": "000011001110110101010000001100001000010110110011101011110100011001001010111221221112122122212111212211112111122112121222212221112221122212121221111111111111111111", "positions_angstrom": [[2.664, 7.051, 7.413], [5.564, 3.476, 7.884], [6.219, 0.589, 6.914], [2.446, 10.055, 8.824], [4.776, 3.749, 11.848], [5.703, 0.296, 13.842], [6.163, 3.412, 6.384], [1.375, 8.033, 5.38], [3.209, 0.163, 13.004], [5.68, 6.585, 14.507], [7.186, 6.013, 10.125], [8.824, 4.387, 7.202], [3.598, 4.728, 12.335], [7.343, 4.495, 10.735], [7.292, 1.156, 8.026], [1.006, 5.93, 11.479], [5.41, 6.345, 5.89], [4.064, 7.071, 9.758], [6.736, 7.254, 5.581], [0.025, 10.101, 10.017], [0.376, 8.959, 7.632], [8.032, 5.595, 7.882], [9.531, 3.603, 8.442], [0.558, 3.048, 8.464], [3.46, 4.846, 8.462], [6.916, 9.828, 6.18], [8.35, 6.067, 13.718], [7.082, 3.162, 9.845], [0.179, 8.973, 6.033], [4.008, 6.889, 5.196], [3.392, 2.081, 8.484], [5.607, 4.732, 5.566], [2.331, 9.713, 14.026], [7.649, 8.38, 6.372], [3.836, 6.4, 8.34], [9.908, 4.815, 6.061], [5.872, 1.86, 5.917], [1.463, 4.582, 16.372], [5.21, 6.528, 7.489], [1.361, 7.968, 10.044], [9.875, 2.912, 10.952], [7.77, 8.082, 7.982], [7.173, 6.106, 14.88], [9.532, 6.941, 9.664], [9.162, 8.438, 5.734], [3.307, 0.58, 7.862], [8.096, 6.775, 8.949], [0.401, 4.991, 15.228], [10.163, 2.319, 12.414], [0.934, 4.253, 5.956], [2.881, 10.012, 15.527], [4.21, 3.451, 8.748], [7.542, 1.583, 9.608], [3.766, 2.142, 14.668], [1.026, 9.303, 9.091], [4.383, 1.176, 13.512], [0.987, 2.714, 5.334], [4.482, 3.486, 10.298], [1.383, 4.032, 7.485], [1.86, 5.415, 5.322], [4.829, 0.07, 7.61], [0.809, 3.18, 10.101], [7.168, 0.472, 10.679], [2.594, 0.757, 6.407], [7.766, 3.491, 6.402], [0.744, 9.917, 13.879], [0.278, 0.039, 5.527], [2.464, 6.873, 5.793], [8.908, 4.235, 11.274], [0.528, 1.597, 7.716], [0.142, 7.155, 10.85], [1.073, 1.298, 6.186], [5.039, 6.945, 20.241], [3.035, 4.958, 16.091], [0.668, 7.272, 18.196], [2.416, 8.677, 23.383], [0.946, 8.68, 21.99], [0.327, 0.304, 16.966], [8.917, 8.688, 21.782], [2.418, 1.675, 23.382], [7.162, 7.594, 17.816], [1.663, 2.971, 16.642], [7.266, 1.514, 18.379], [1.271, 10.428, 23.804], [1.841, 0.636, 19.179], [2.417, 5.173, 23.38], [10.334, 3.426, 22.267], [2.176, 3.229, 19.311], [7.671, 5.179, 23.367], [3.715, 6.926, 23.753], [5.08, 6.928, 22.277], [3.422, 1.755, 19.745], [3.714, 10.426, 23.758], [4.8, 3.46, 20.099], [9.149, 1.787, 10.052], [4.666, 0.027, 20.032], [8.917, 1.678, 21.785], [6.831, 9.554, 16.624], [0.949, 5.176, 21.984], [5.078, 10.427, 22.28], [1.837, 4.988, 20.017], [7.139, 5.764, 19.166], [1.184, 8.104, 16.495], [2.014, 8.516, 19.013], [3.663, 8.681, 21.797], [9.166, 7.141, 18.313], [5.366, 3.901, 17.421], [10.37, 3.797, 20.164], [4.83, 2.254, 12.41], [6.192, 8.678, 21.984], [5.081, 3.426, 22.277], [3.861, 2.891, 16.427], [5.447, 6.665, 17.461], [6.195, 1.676, 21.99], [9.959, 8.014, 12.045], [10.336, 6.928, 22.266], [4.12, 8.565, 19.574], [8.968, 6.931, 23.735], [6.524, 10.425, 23.802], [7.67, 8.679, 23.369], [8.92, 5.179, 21.782], [7.218, 3.014, 16.971], [1.27, 3.428, 23.804], [8.966, 10.43, 23.746], [3.667, 1.674, 21.796], [0.908, 5.272, 17.822], [7.181, 0.317, 15.122], [4.086, 9.172, 17.652], [7.672, 1.676, 23.373], [10.332, 10.43, 22.27], [3.715, 3.423, 23.753], [5.819, 0.213, 18.016], [9.04, 5.251, 19.447], [6.195, 5.179, 21.983], [6.525, 3.431, 23.798], [1.273, 6.925, 23.798], [7.887, 7.162, 15.924], [8.965, 3.429, 23.738], [5.128, 5.232, 19.042], [3.666, 5.173, 21.797], [2.066, 9.96, 17.399], [0.948, 1.678, 21.988], [6.526, 6.929, 23.797], [0.28, 6.449, 20.1], [3.947, 7.316, 15.792], [6.284, 4.417, 11.979], [2.71, 8.13, 13.74], [3.21, 6.962, 11.742], [6.305, 8.949, 19.0], [3.169, 5.935, 18.955], [5.865, 1.597, 16.226], [8.639, 9.825, 14.195], [9.943, 7.844, 14.425], [1.919, 4.257, 11.394], [7.292, 4.547, 15.456], [9.192, 3.923, 14.045], [9.222, 10.36, 11.773], [0.075, 2.08, 18.405], [8.395, 1.992, 15.489], [8.812, 3.875, 17.996], [3.941, 1.396, 17.808], [10.267, 0.441, 15.164]]}, "structure_after_r2SCAN": {"cell_angstrom": [10.5, 10.5, 29.0], "elements": "O O Si O Si O Si O O O O Si O Si O O Si O O O O O O Si O O O O Si O O O Si Si Si O O Si O O Si O Si O O Si Si O O Si O Si Si O Si Si O O O O O O O O O O O Si O O Si Si O O Hf Hf O O O Hf Hf O O O O Hf Hf O Hf O Hf Hf O O O O O O O Hf Hf O O O O O O O O O Hf Hf O O O Hf Hf O O Hf O Hf O O O O Hf O Hf Hf O Hf Hf O O O O O Hf O Hf O O O La O O La O O O O La Li O La La La O O O Li", "tags": "000011001110110101010000001100001000010110110011101011110100011001001010111221221112122122212111212211112111122112121222212221112221122212121221111111111111111111", "positions_angstrom": [[2.664, 7.051, 7.413], [5.564, 3.476, 7.884], [6.219, 0.589, 6.914], [2.446, 10.055, 8.824], [4.745, 3.758, 11.838], [5.159, 0.244, 13.97], [6.163, 3.412, 6.384], [1.375, 8.033, 5.38], [2.781, 0.409, 12.901], [5.183, 6.78, 14.316], [7.132, 6.066, 10.1], [8.824, 4.387, 7.202], [3.572, 4.758, 12.268], [7.302, 4.543, 10.675], [7.292, 1.156, 8.026], [0.997, 5.978, 11.473], [5.41, 6.345, 5.89], [4.04, 7.071, 9.759], [6.736, 7.254, 5.581], [-0.002, 10.161, 9.984], [0.376, 8.959, 7.632], [8.032, 5.595, 7.882], [9.531, 3.603, 8.442], [0.558, 3.048, 8.464], [3.46, 4.846, 8.462], [6.916, 9.828, 6.18], [7.902, 6.275, 13.639], [7.076, 3.224, 9.774], [0.179, 8.973, 6.033], [4.008, 6.889, 5.196], [3.392, 2.081, 8.484], [5.607, 4.732, 5.566], [1.911, 9.893, 13.861], [7.649, 8.38, 6.372], [3.836, 6.4, 8.34], [9.908, 4.815, 6.061], [5.872, 1.86, 5.917], [1.011, 4.818, 16.265], [5.21, 6.528, 7.489], [1.32, 8.023, 10.066], [9.822, 2.971, 10.948], [7.77, 8.082, 7.982], [6.669, 6.287, 14.742], [9.535, 6.911, 9.638], [9.162, 8.438, 5.734], [3.307, 0.58, 7.862], [8.092, 6.781, 8.938], [-0.066, 5.17, 15.113], [9.989, 2.425, 12.446], [0.934, 4.253, 5.956], [2.384, 10.143, 15.402], [4.21, 3.451, 8.748], [7.504, 1.635, 9.593], [3.319, 2.308, 14.61], [1.009, 9.337, 9.09], [4.002, 1.296, 13.532], [0.987, 2.714, 5.334], [4.507, 3.411, 10.299], [1.383, 4.032, 7.485], [1.86, 5.415, 5.322], [4.829, 0.07, 7.61], [0.776, 3.189, 10.115], [7.078, 0.57, 10.688], [2.594, 0.757, 6.407], [7.766, 3.491, 6.402], [0.322, 10.07, 13.708], [0.278, 0.039, 5.527], [2.464, 6.873, 5.793], [8.867, 4.323, 11.209], [0.528, 1.597, 7.716], [0.111, 7.179, 10.846], [1.073, 1.298, 6.186], [4.409, 7.167, 20.185], [2.561, 5.256, 15.961], [0.174, 7.419, 18.131], [1.763, 8.902, 23.334], [0.292, 8.905, 21.941], [-0.173, 0.573, 16.793], [8.263, 8.913, 21.733], [1.765, 1.9, 23.334], [6.664, 7.852, 17.752], [1.284, 3.228, 16.598], [6.805, 1.8, 18.313], [0.617, 10.653, 23.755], [1.382, 0.844, 18.948], [1.764, 5.398, 23.332], [9.68, 3.651, 22.218], [1.53, 3.385, 19.409], [7.017, 5.403, 23.318], [3.062, 7.15, 23.704], [4.427, 7.152, 22.228], [2.899, 1.984, 19.667], [3.061, 10.651, 23.709], [4.199, 3.714, 20.04], [9.102, 1.83, 10.061], [4.122, 0.276, 20.014], [8.264, 1.902, 21.736], [6.488, 9.796, 16.641], [0.296, 5.4, 21.935], [4.425, 10.652, 22.231], [1.312, 5.181, 20.036], [6.589, 6.027, 19.133], [0.608, 8.285, 16.402], [1.539, 8.686, 18.875], [3.009, 8.906, 21.748], [8.657, 7.361, 18.223], [4.933, 4.196, 17.316], [9.732, 4.008, 20.112], [4.77, 2.317, 12.544], [5.539, 8.903, 21.935], [4.428, 3.651, 22.228], [3.433, 3.171, 16.323], [4.888, 6.99, 17.444], [5.541, 1.9, 21.942], [9.828, 8.005, 12.009], [9.682, 7.152, 22.217], [3.634, 8.844, 19.471], [8.314, 7.155, 23.686], [5.871, 10.65, 23.753], [7.016, 8.903, 23.32], [8.267, 5.404, 21.733], [6.75, 3.256, 16.826], [0.617, 3.652, 23.755], [8.312, 10.655, 23.696], [3.013, 1.899, 21.748], [0.388, 5.454, 17.694], [6.773, 0.472, 15.065], [3.586, 9.55, 17.568], [7.019, 1.901, 23.324], [9.679, 10.655, 22.221], [3.061, 3.648, 23.704], [5.369, 0.5, 17.956], [8.482, 5.468, 19.355], [5.541, 5.403, 21.934], [5.872, 3.656, 23.749], [0.619, 7.149, 23.749], [7.294, 7.324, 15.855], [8.312, 3.654, 23.689], [4.598, 5.473, 18.963], [3.013, 5.398, 21.748], [1.498, 10.115, 17.247], [0.295, 1.903, 21.939], [5.873, 7.154, 23.748], [-0.261, 6.647, 20.023], [3.498, 7.61, 15.687], [6.283, 4.388, 11.955], [2.357, 8.332, 13.589], [3.218, 7.026, 11.776], [5.762, 9.195, 18.952], [2.606, 6.033, 18.877], [5.441, 1.799, 16.136], [8.227, 9.982, 14.14], [9.493, 7.954, 14.381], [1.857, 4.322, 11.416], [6.77, 4.717, 15.274], [8.746, 4.061, 13.908], [9.155, 10.405, 11.723], [-0.415, 2.343, 18.268], [7.946, 2.205, 15.368], [8.294, 4.146, 17.86], [3.603, 1.808, 17.802], [9.808, 0.617, 14.981]]}, "run_times": ["melt and quench of 2 cells with the learned potential PET-MAD, 64 runs (162 atoms): 2,010 to 5,324 s each on 4 vCPUs (AMD EPYC, Intel Xeon).", "r²SCAN relaxation, 127 runs (162 atoms): 122 to 1,111 s each on 16 vCPUs (AMD EPYC, Intel Xeon).", "HSE06 single point, 4 runs (162 atoms): 418 to 564 s each on 16 vCPUs (AMD EPYC)."]}